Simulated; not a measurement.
{"formula": "Na4CoO3", "space_group": "Cc", "property": "magnetic ordering temperature, exchange couplings and magnons", "method": {"name": "r²SCAN+U (U = 2.3 eV on Co) fit to collinear orders' energies, with a classical Monte Carlo", "program": "The DFT code and UppASD 6.0.2", "known_error": "On oxides and fluorides with a U it was mostly too low, and came within a quarter of the measured ordering temperature for 7 of 9 in our first test but only 1 of 11 in a second, where it gave 0.1 to 2 times the measured one, and it was far too high for a ferromagnetic iodide."}, "notes": ["The couplings are from the energies of collinear orders, with the relaxed crystal held. 15 runs were made, in cells of up to 32 atoms. The k-meshes have 24 to 48 points.", "The magnons are from linear spin-wave theory without anisotropy.", "The Curie–Weiss temperature is much rougher than an ordering temperature, and can have the wrong sign where couplings compete.", "A coupling's neighbours are the number of such pairs that an atom of its first site has, on average.", "With the same couplings, quantum spins S would have mean-field and Curie–Weiss temperatures (S + 1)/S times as large as these classical ones.", "With a U the couplings and magnons may still be too strong. Classical spins order too low, which can hide that in the temperature.", "The remaining notes are on the crystal's structure and ground state.", "In our tests on oxides, the gap in r²SCAN with a U missed measured ones by 0.5 eV on average, and was about as often too wide as too narrow.", "r²SCAN+U can choose the wrong magnetic order, or give one to a crystal that really has none."], "caution": "The crystal's structure or ground state is in some doubt; see the notes after the results.", "values": {"neel_temperature_K": 5.6, "mean_field_temperature_K": 17, "curie_weiss_temperature_K": -5.4, "model_keeps_the_order": true, "magnon_bandwidth_meV": 4.3, "fastest_magnon_speed_km_per_s": 1.3, "slowest_magnon_speed_km_per_s": 0.27, "mean_spins_with_what_they_induce_μB": {"Co": 3.0}, "chief_couplings": [{"pair": "Co–Co", "distance_Å": 4.38, "neighbours": 2, "spins": "opposed", "J_meV": -2.01}, {"pair": "Co–Co", "distance_Å": 5.47, "neighbours": 2, "spins": "parallel", "J_meV": 0.48}, {"pair": "Co–Co", "distance_Å": 5.72, "neighbours": 4, "spins": "half opposed", "J_meV": 0.43}, {"pair": "Co–Co", "distance_Å": 6.18, "neighbours": 2, "spins": "opposed", "J_meV": 0.18}, {"pair": "Co–Co", "distance_Å": 6.18, "neighbours": 2, "spins": "opposed", "J_meV": -0.04}, {"pair": "Co–Co", "distance_Å": 7.01, "neighbours": 2, "spins": "parallel", "J_meV": -0.16}]}, "structure": {"cell": {"a": 10.946, "b": 5.72, "c": 8.093, "beta": 113.68}, "sites": [["Na", "4a", 0, 0.158, 0], ["Na", "4a", 0.1002, 0.2877, 0.7187], ["Na", "4a", 0.1764, 0.1646, 0.4034], ["Na", "4a", 0.4035, 0.1555, 0.8143], ["Co", "4a", 0.2726, 0.3536, 0.1199], ["O", "4a", 0.1048, 0.4946, 0.9773], ["O", "4a", 0.2226, 0.0508, 0.1622], ["O", "4a", 0.4365, 0.4916, 0.2094]], "relaxed_in": "r²SCAN+U (U = 2.3 eV on Co)", "starting_structure": "a measured one from the Crystallography Open Database"}, "ground_state": {"method": "r²SCAN+U", "program": "dft", "energy_above_hull_meV_per_atom": 0, "magnetic_order": "antiferromagnetic"}, "notes_on_the_results": {"notes": ["They are fitted to E = −Σ J e·e over pairs of unit vectors, so a positive J favours parallel spins. There are 7 couplings, out to 7.0 Å, which take in those of longer bonds. The fit misses the energies by 0.01 meV per spin, where those energies span 5.0 meV per spin.", "All of one atom's couplings add up to: Co +4.38 meV. In such a sum each counts as positive where it favours this order. In the model, parallel spins lie 2.9 meV per spin above this order, with the structure held.", "In the model this order is stable against every small turn, so no spiral, canting or other order lies lower.", "The remaining notes are on the crystal's structure and ground state.", "The crystal's relaxation moved far from the starting structure."]}, "run_times": {"this_property": ["r²SCAN+U single point, 14 runs (spin-polarised): from 13 s (16 atoms, 48 k-points) to 31 s (32 atoms, 24 k-points) on 16 vCPUs (AMD EPYC), summing to 4.8 min.", "r²SCAN+U single point (16 atoms, 48 k-points, spin-polarised): 29 s on 4 vCPUs (AMD EPYC).", "UppASD, classical Heisenberg Monte Carlo temperature scan with the model's ground state and spin waves (4 spins and 28 couplings per cell, supercells of some thousands of spins): 30 s on 16 vCPUs (AMD EPYC).", "Together these used 87 vCPU-minutes."]}}